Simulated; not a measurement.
{"material": "amorphous SiO₂", "defect": "Co in place of Si", "method": "These results are calculated by density functional theory, in the hybrid HSE06 unless a key names another functional. The film is modelled by 6 periodic cells, with no surface, which were chosen from 12 for a low energy, a wide gap and few dangling bonds. First the learned potential PET-MAD-S 1.6 quenched them from the melt at about 80 K/ps, with springs to keep hot anions from pairing. r²SCAN then aged each by keeping whichever of over 100 local disturbances lowered it, and r²SCAN+rVV10 relaxed it to zero stress. Plain r²SCAN then relaxed its atoms once more. Each site is a random Si atom of a cell. The film only relaxes about the defect, and isn't melted or annealed with it, so an impurity that was there during growth may be bonded otherwise. Our plane-wave PAW DFT code relaxed each charge at fixed volume and spin, first in r²SCAN (500 eV) from distorted starts and from the neighbouring charges' structures, and then in HSE06 (450 eV) from the best of those, at the k-point (¼, ¼, ¼), with Γ too for the band edges. Spin–orbit coupling and zero-point motion are left out. Charged cells have Kumagai and Oba's correction, and vertical levels that of Gake et al., both in our own code, with the film's dielectric constants from perturbation theory in r²SCAN, at Γ in one to three of its cells.", "known_error": "In our tests, mostly on vacancies, H and main-group guests in oxides and nitrides, a site's thermodynamic level in HSE06 moved by 0.05 eV in VASP at the same structures (root mean square), by 0.2 in a cell four times as large, and by 0.2 with 60% more starts, which moved a mean of six sites by 0.1. Most hardly moved, and a few by 1 eV or more. Those starts moved HSE06's vertical levels by 0.4 eV, and formation energies in both HSE06 and r²SCAN by 0.2, apart from two sites in Si₃N₄. Where we compared them, HSE06's gaps of such cells lay from about 1.5 eV under measured ones (SiO₂ and AlN) to about 1 over (Nb₂O₅), so whether a level near an edge is in a real film's gap isn't settled.", "check_against_measurements": "In HSE06, eleven vertical levels in amorphous oxides were 0.9 eV from measured absorption, photoemission and detrapping energies (root mean square), which misses our bar of 0.6, though an absorption also has the attraction that these leave out. The error in a change was 1.2 eV, against 2.1 for predicting none. HSE06's thermodynamic levels in two silicate glasses failed against redox potentials in melts: under 80% of pairs were in order, and changes were worse than predicting none. A melt compensates each charge and these cells don't, and the errors follow the defect's charge, by about 1 eV for each unit.", "warnings": ["Some of these results are doubtful; see the notes after them."], "definitions": "A level is the Fermi level at which two relaxed charges are equal in energy, whatever barrier lies between them. A vertical level keeps the atoms of its first charge, and has no attraction between electron and hole. Each method's edges are its own highest filled and lowest empty levels of the same cell with nothing added. They can be tail states, and they and the film's own traps can lie on the miscoordinated atoms that a fast quench leaves. U is the level at which a charge gains an electron less that at which it loses one. It is given only at sites where every carrier is on or beside the defect, and the spin on the Co changes in both steps with no bond between anions made or broken, so its mean needn't be the difference of the mean levels. A carrier counts as spread if under about half of it lies in a sphere of 15 atoms' volume. So small a cell can't hold a shallow, hydrogen-like state. A state with no unpaired electron is spin-restricted. Each method has its own state of each charge, which is the lowest that it found, except that one with a spread carrier has to be 0.7 eV lower to count, and one with a carrier trapped elsewhere 0.5 eV. Charges that weren't tried can be lower, as the film itself can trap further carriers. A bond is any contact within 0.45 Å of the covalent radii's sum that no third atom bridges at over 80°. Formation energies have the Fermi level at the method's own valence edge, and exchange atoms with fcc Co and Si. They leave out what the glass itself gained, where undoing the defect shows a gain. If the Co held all the change, its formal valence would be the charge plus 4. An atom's spin or share is that in its Voronoi cell.", "charges_tried": ["+1", "0", "−1", "−2"], "charges_left_out_as_too_large_for_the_cell": ["−3"], "site": "2 of 6", "place_angstrom": [4.92, 5.55, 3.63], "bonds_of_the_Si_that_was_there_in_r2scan": "O at 1.61, O at 1.61, O at 1.61, O at 1.63 Å", "the_host_cells_atoms_by_number_of_bonds_in_r2scan": {"O": {"2": 72}, "Si": {"4": 36}}, "structure_before_relaxing_made_from_the_r2scan_host": {"lattice_angstrom": [[11.727, 0.015, -0.007], [0.015, 11.403, 0.171], [-0.007, 0.171, 11.573]], "positions_angstrom": {"O1": [3.82, 2.45, 1.67], "O2": [4.86, 1.62, 11.24], "O3": [5.85, 9.45, 1.54], "O4": [7.17, 10.68, 3.38], "O5": [0.85, 3.22, 7.81], "O6": [8.36, 8.76, 2.03], "O7": [6.43, 3.31, 5.99], "O8": [9.11, 4.17, 11.43], "O9": [11.18, 3.27, 10.03], "O10": [3.22, 9.47, 1.35], "O11": [8.32, 3.77, 4.19], "O12": [1.16, 5.36, 11.24], "O13": [7.91, 1.78, 7.53], "O14": [8.79, 6.46, 0.84], "O15": [11.63, 5.28, 2.88], "O16": [5.78, 6.83, 11.23], "O17": [3.09, 5.37, 9.44], "O18": [7.32, 2.04, 10.7], "O19": [3.64, 5.29, 0.4], "O20": [8.17, 5.28, 6.36], "O21": [9.35, 11.15, 6.89], "O22": [2.46, 0.52, 0.26], "O23": [4.16, 6.84, 4.23], "O24": [1.59, 3.27, 2.78], "O25": [9.71, 1.6, 11.51], "O26": [4.35, 0.02, 2.32], "O27": [10.11, 4.2, 7.78], "O28": [1.82, 3.36, 5.32], "O29": [9.74, 2.1, 5.67], "O30": [3.39, 2.97, 7.4], "O31": [10.5, 1.63, 8.13], "O32": [2.71, 7.66, 7.98], "O33": [7.91, 6.12, 9.99], "O34": [2.26, 5.29, 6.94], "O35": [10.15, 9.5, 11.03], "O36": [11.37, 3.28, 1.02], "O37": [10.45, 6.17, 10.46], "O38": [9.48, 6.71, 3.33], "O39": [6.07, 1.78, 3.05], "O40": [0.41, 8.67, 6.94], "O41": [2.91, 10.07, 10.35], "O42": [8.49, 11.21, 10.05], "O43": [2.39, 10.21, 7.74], "O44": [5.48, 5.63, 2.1], "O45": [10.49, 5.0, 5.21], "O46": [3.56, 0.79, 8.89], "O47": [9.61, 8.83, 5.98], "O48": [8.69, 1.38, 3.32], "O49": [3.83, 4.37, 3.79], "O50": [10.86, 8.05, 1.54], "O51": [5.88, 4.16, 11.47], "O52": [2.65, 8.63, 5.55], "O53": [0.72, 6.24, 8.84], "O54": [0.58, 7.9, 10.9], "O55": [0.8, 9.96, 0.5], "O56": [4.88, 9.89, 8.46], "O57": [7.2, 9.56, 7.13], "O58": [11.51, 7.32, 4.8], "O59": [6.25, 5.4, 4.52], "O60": [7.83, 11.16, 0.94], "O61": [7.63, 8.71, 10.56], "O62": [7.03, 0.81, 5.27], "O63": [10.34, 6.71, 7.13], "O64": [10.8, 2.86, 3.47], "O65": [5.33, 1.24, 7.14], "O66": [3.54, 1.84, 4.09], "O67": [5.32, 2.93, 9.14], "O68": [4.46, 9.29, 3.81], "O69": [5.12, 8.33, 6.26], "O70": [9.31, 9.15, 8.58], "O71": [6.15, 7.63, 8.66], "O72": [2.7, 3.19, 10.94], "Si73": [8.33, 0.85, 11.11], "Si74": [0.28, 6.41, 10.38], "Si75": [0.06, 3.68, 2.53], "Si76": [5.88, 2.74, 10.65], "Si77": [4.47, 9.85, 2.3], "Si78": [10.8, 6.07, 4.03], "Si79": [5.82, 8.86, 7.63], "Si80": [11.47, 8.79, 0.22], "Si81": [9.37, 1.3, 7.03], "Si82": [6.67, 1.8, 6.49], "Si83": [3.46, 10.57, 8.91], "Si84": [10.33, 3.1, 11.4], "Si85": [8.88, 9.63, 10.06], "Si86": [6.84, 7.34, 10.1], "Si87": [11.11, 3.1, 8.43], "Si88": [3.4, 1.83, 0.23], "Si89": [8.82, 9.66, 7.13], "Si90": [2.02, 8.8, 7.04], "Si91": [7.33, 9.98, 1.93], "Si92": [2.36, 10.31, 0.25], "Si93": [4.12, 8.26, 4.99], "Si94": [10.93, 7.91, 6.2], "Si95": [4.49, 1.52, 2.82], "Si96": [7.23, 0.81, 3.68], "Si97": [7.3, 4.45, 5.26], "Si98": [9.41, 2.56, 4.17], "Si99": [9.04, 5.75, 11.09], "Si100": [2.69, 3.24, 3.97], "Si101": [2.24, 6.15, 8.3], "Si102": [2.64, 4.81, 10.9], "Si103": [4.38, 2.0, 8.19], "Si104": [9.36, 7.51, 1.93], "Si105": [5.25, 5.38, 0.51], "Si106": [9.77, 5.28, 6.65], "Si107": [2.07, 3.68, 6.87], "Co108": [4.92, 5.55, 3.63]}}, "gap_in_hse06_ev": 7.51, "gap_in_r2scan_ev": 6.36, "levels": [{"charges": "+1/0", "above_valence_edge_in_hse06_ev": 0.35, "below_conduction_edge_in_hse06_ev": 7.16, "above_valence_edge_in_r2scan_ev": -0.08, "notes_on_hse06": ["Here the spin changes on the atoms beside the Co, and hardly on the Co itself."]}, {"charges": "0/−1", "above_valence_edge_in_hse06_ev": 2.58, "below_conduction_edge_in_hse06_ev": 4.93, "above_valence_edge_in_r2scan_ev": 2.4}, {"charges": "−1/−2", "above_valence_edge_in_hse06_ev": 5.64, "below_conduction_edge_in_hse06_ev": 1.87, "above_valence_edge_in_r2scan_ev": 5.13}], "vertical_levels": [{"from_charge": "+1", "to_charge": "0", "above_valence_edge_in_hse06_ev": 1.69, "below_conduction_edge_in_hse06_ev": 5.82}, {"from_charge": "0", "to_charge": "−1", "above_valence_edge_in_hse06_ev": 3.62, "below_conduction_edge_in_hse06_ev": 3.89}, {"from_charge": "−1", "to_charge": "0", "above_valence_edge_in_hse06_ev": 1.58, "below_conduction_edge_in_hse06_ev": 5.93}, {"from_charge": "−1", "to_charge": "−2", "above_valence_edge_in_hse06_ev": 6.77, "below_conduction_edge_in_hse06_ev": 0.74}, {"from_charge": "−2", "to_charge": "−1", "above_valence_edge_in_hse06_ev": 4.5, "below_conduction_edge_in_hse06_ev": 3.01}], "u_by_charge_in_hse06_ev": {"−1": 3.06}, "states_in_hse06": [{"charge": "+1", "unpaired_electrons": 4, "carriers": "on or beside the defect", "lowest_of_the_charges_tried_at_fermi_levels": "below 0.35 eV", "formation_energy_in_r2scan_ev": 7.28, "correction_included_in_hse06_ev": 0.46, "bonds_of_the_added_Co": "O at 1.72, O at 1.73, O at 1.75, O at 1.93 Å", "atoms_with_most_spin": [{"atom": "Co108", "spin": 3.29}, {"atom": "O23", "spin": -0.64, "from_the_added_atom_angstrom": 1.9, "bonds": "Si at 1.67, Co at 1.93 Å"}, {"atom": "O49", "spin": 0.51, "from_the_added_atom_angstrom": 1.7, "bonds": "Si at 1.66, Co at 1.72 Å"}, {"atom": "O59", "spin": 0.46, "from_the_added_atom_angstrom": 1.7, "bonds": "Si at 1.63, Co at 1.73 Å"}], "other_minima": [{"uncorrected_energy_over_this_in_hse06_ev": 0.34, "unpaired_electrons": 4}, {"uncorrected_energy_over_this_in_hse06_ev": 0.5, "unpaired_electrons": 2}, {"uncorrected_energy_over_this_in_hse06_ev": 0.92, "unpaired_electrons": 2}], "unpaired_electrons_tried_in_either_method": [0, 2, 4], "starts": {"HSE06": 6, "r²SCAN": 18}, "largest_force_ev_per_angstrom": 0.029, "relaxed_positions_of_atoms_that_moved_over_0.15_angstrom": {"O1": [3.71, 2.3, 1.74], "O23": [3.85, 6.91, 4.27], "O24": [1.48, 3.18, 2.85], "O26": [4.17, -0.15, 2.65], "O44": [5.66, 5.61, 1.98], "O49": [3.67, 4.34, 3.81], "O52": [2.65, 8.93, 5.58], "O59": [6.26, 5.49, 4.68], "O64": [10.67, 2.91, 3.41], "O68": [4.54, 8.92, 3.67], "Si93": [4.05, 8.36, 5.09], "Si95": [4.38, 1.41, 2.91], "Si100": [2.54, 3.15, 4.05]}}, {"charge": "0", "unpaired_electrons": 5, "carriers": "on or beside the defect", "lowest_of_the_charges_tried_at_fermi_levels": "above 0.35 eV and below 2.58 eV", "formation_energy_in_r2scan_ev": 7.2, "bonds_of_the_added_Co": "O at 1.74, O at 1.76, O at 1.76, O at 1.79 Å", "atoms_with_most_spin": [{"atom": "Co108", "spin": 3.38}, {"atom": "O23", "spin": 0.39, "from_the_added_atom_angstrom": 1.8, "bonds": "Si at 1.62, Co at 1.76 Å"}, {"atom": "O49", "spin": 0.39, "from_the_added_atom_angstrom": 1.7, "bonds": "Si at 1.62, Co at 1.74 Å"}, {"atom": "O59", "spin": 0.36, "from_the_added_atom_angstrom": 1.8, "bonds": "Si at 1.60, Co at 1.76 Å"}], "other_minima": [{"uncorrected_energy_over_this_in_hse06_ev": 0.33, "unpaired_electrons": 3}], "unpaired_electrons_tried_in_either_method": [1, 3, 5], "starts": {"HSE06": 3, "r²SCAN": 14}, "largest_force_ev_per_angstrom": 0.03, "relaxed_positions_of_atoms_that_moved_over_0.15_angstrom": {"O5": [0.93, 3.12, 7.94], "O23": [3.88, 6.77, 4.47], "O24": [1.49, 3.17, 2.86], "O26": [4.25, -0.08, 2.42], "O28": [1.73, 3.24, 5.42], "O49": [3.73, 4.22, 3.85], "O52": [2.65, 8.88, 5.54], "O59": [6.3, 5.52, 4.69], "O64": [10.67, 2.9, 3.39], "O66": [3.41, 1.71, 4.14], "O68": [4.53, 9.07, 3.7], "Si95": [4.38, 1.43, 2.87], "Si100": [2.57, 3.1, 4.05]}}, {"charge": "−1", "unpaired_electrons": 4, "carriers": "on or beside the defect", "lowest_of_the_charges_tried_at_fermi_levels": "above 2.58 eV and below 5.64 eV", "formation_energy_in_r2scan_ev": 9.59, "correction_included_in_hse06_ev": 0.38, "bonds_of_the_added_Co": "O at 1.81, O at 1.83, O at 1.83, O at 1.86 Å", "atoms_with_most_spin": [{"atom": "Co108", "spin": 3.23}, {"atom": "O23", "spin": 0.18, "from_the_added_atom_angstrom": 1.8, "bonds": "Si at 1.57, Co at 1.83 Å"}, {"atom": "O59", "spin": 0.18, "from_the_added_atom_angstrom": 1.8, "bonds": "Si at 1.57, Co at 1.83 Å"}, {"atom": "O49", "spin": 0.17, "from_the_added_atom_angstrom": 1.8, "bonds": "Si at 1.57, Co at 1.81 Å"}], "other_minima": [{"uncorrected_energy_over_this_in_hse06_ev": 0.43, "unpaired_electrons": 2}], "unpaired_electrons_tried_in_either_method": [0, 2, 4], "starts": {"HSE06": 3, "r²SCAN": 19}, "largest_force_ev_per_angstrom": 0.021, "relaxed_positions_of_atoms_that_moved_over_0.15_angstrom": {"O1": [3.63, 2.28, 1.74], "O5": [0.97, 3.08, 8.01], "O7": [6.37, 3.39, 6.09], "O9": [11.08, 3.15, 10.02], "O11": [8.18, 3.8, 4.29], "O20": [8.25, 5.21, 6.52], "O23": [3.81, 6.68, 4.74], "O24": [1.37, 3.06, 2.92], "O26": [4.13, -0.16, 2.58], "O27": [10.31, 4.17, 7.73], "O28": [1.68, 3.24, 5.46], "O32": [2.73, 7.66, 7.8], "O34": [2.12, 5.23, 7.0], "O39": [5.85, 1.68, 3.07], "O44": [5.65, 5.59, 2.05], "O48": [8.49, 1.45, 3.25], "O49": [3.59, 4.25, 3.76], "O50": [10.78, 8.21, 1.66], "O52": [2.66, 8.95, 5.52], "O53": [0.79, 6.44, 8.92], "O54": [0.6, 7.83, 11.15], "O59": [6.36, 5.68, 4.75], "O64": [10.52, 2.98, 3.28], "O66": [3.34, 1.72, 4.19], "O68": [4.51, 8.88, 3.65], "Si95": [4.26, 1.39, 2.92], "Si96": [7.08, 0.82, 3.68], "Si97": [7.26, 4.57, 5.39], "Si98": [9.23, 2.61, 4.11], "Si100": [2.52, 3.14, 4.07]}}, {"charge": "−2", "unpaired_electrons": 3, "carriers": "on or beside the defect", "lowest_of_the_charges_tried_at_fermi_levels": "above 5.64 eV", "formation_energy_in_r2scan_ev": 14.73, "correction_included_in_hse06_ev": 1.61, "bonds_of_the_added_Co": "O at 1.93, O at 1.94, O at 1.95, O at 1.98 Å", "atoms_with_most_spin": [{"atom": "Co108", "spin": 2.75}], "unpaired_electrons_tried_in_either_method": [1, 3], "starts": {"HSE06": 1, "r²SCAN": 14}, "largest_force_ev_per_angstrom": 0.012, "relaxed_positions_of_atoms_that_moved_over_0.15_angstrom": {"O1": [3.5, 2.28, 1.75], "O2": [4.91, 1.66, 11.41], "O3": [5.75, 9.54, 1.47], "O4": [7.01, 10.73, 3.41], "O5": [1.04, 3.04, 8.17], "O6": [8.21, 8.75, 2.12], "O7": [6.35, 3.43, 6.21], "O9": [10.96, 3.07, 10.0], "O11": [8.07, 3.84, 4.35], "O13": [8.04, 1.85, 7.44], "O14": [8.88, 6.57, 0.78], "O20": [8.29, 5.18, 6.6], "O21": [9.33, 11.15, 6.69], "O23": [3.57, 6.73, 4.69], "O24": [1.21, 3.0, 3.05], "O25": [9.66, 1.62, 11.71], "O26": [4.11, -0.14, 2.47], "O27": [10.42, 4.16, 7.68], "O28": [1.57, 3.07, 5.58], "O29": [9.74, 2.06, 5.42], "O31": [10.62, 1.56, 7.86], "O32": [2.71, 7.64, 7.74], "O34": [2.08, 5.17, 7.02], "O35": [10.21, 9.36, 10.92], "O37": [10.55, 6.06, 10.48], "O39": [5.7, 1.71, 3.16], "O44": [5.74, 5.63, 2.02], "O48": [8.35, 1.54, 3.18], "O49": [3.52, 4.07, 3.95], "O50": [10.76, 8.28, 1.66], "O52": [2.66, 9.07, 5.53], "O53": [0.8, 6.46, 8.93], "O54": [0.61, 7.8, 11.2], "O59": [6.31, 5.78, 4.93], "O64": [10.31, 3.12, 3.12], "O65": [5.45, 1.21, 7.26], "O66": [3.12, 1.54, 4.19], "O68": [4.5, 8.94, 3.68], "Si75": [-0.09, 3.69, 2.49], "Si77": [4.37, 9.73, 2.31], "Si81": [9.43, 1.3, 6.81], "Si87": [11.19, 2.96, 8.42], "Si93": [3.96, 8.19, 5.02], "Si95": [4.13, 1.38, 2.95], "Si96": [6.97, 0.87, 3.68], "Si97": [7.19, 4.65, 5.48], "Si98": [9.12, 2.67, 4.06], "Si100": [2.41, 3.04, 4.18], "Si102": [2.78, 4.81, 10.84], "Si107": [2.05, 3.55, 7.02], "Co108": [4.78, 5.53, 3.75]}}], "notes_on_the_results": {"warnings": ["HSE06 often shares a hole between two O in silica, as at five of our six sites of Al there, where spin resonance finds it on one."]}}